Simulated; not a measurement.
{"formula": "CsTlAgCl3", "space_group": "P2_1/m", "property": "effective masses", "method": {"name": "r²SCAN+rVV10 without spin–orbit coupling or phonons, as the bare bands' conductivity masses, averaged over each edge's carriers at 300 K", "program": "The DFT code and BoltzTraP2 26.3.1", "known_error": "We have no test on bands as narrow as its holes', whose masses depend strongly on the functional, and whose real carriers often hop as small polarons, while in our tests the electrons' masses of 12 semiconductors were 8% off HSE06's."}, "notes": ["A carrier's mass is the harmonic mean over directions.", "The distance to the next band is the least at one k-point, among the states within 0.1 eV of the edge.", "Spin–orbit coupling on its heavy atoms can change the masses markedly.", "Coordinates of k are in the reciprocal axes of the conventional cell.", "The remaining notes are on the crystal's structure and ground state.", "r²SCAN+rVV10 puts Cu's and Ag's filled d levels too high, so such a compound's gap is typically 1 to 2 eV too narrow, and can close."], "structure": {"cell": {"a": 9.69, "b": 4.348, "c": 9.969, "beta": 101.49}, "sites": [["Cs", "2e", 0.1765, 0.25, 0.2175], ["Tl", "2e", 0.65, 0.25, 0.1634], ["Ag", "2e", 0.1158, 0.25, 0.6188], ["Cl", "2e", 0.1065, 0.25, 0.8675], ["Cl", "2e", 0.58, 0.25, 0.8593], ["Cl", "2e", 0.8299, 0.25, 0.5036]], "relaxed_in": "r²SCAN+rVV10", "starting_structure": "a calculated one from the Alexandria database"}, "values": {"electron_mass_mₑ": 1.1, "electron_masses_by_direction_mₑ": {"along b": 0.56, "normal to the ab plane": 1.3, "along a": 7.9}, "electron_density_of_states_mass_mₑ": 1.4, "effective_density_of_conduction_states_at_300_K_per_cm3": 4e+19, "conduction_bottom_at": "zone-boundary point k = (0.5, 0, 0)", "distance_to_the_next_conduction_band_eV": 0.65, "hole_mass_mₑ": 4.6, "hole_masses_by_direction_mₑ": {"at 2° from [101]": 2.2, "along b": 6.4, "along [10−1]": 27}, "hole_density_of_states_mass_mₑ": 6.8, "effective_density_of_valence_states_at_300_K_per_cm3": 4.4e+20, "valence_top_at": "near k = (0.04, 0.12, 0.47)", "distance_to_the_next_valence_band_eV": 0.07}, "ground_state": {"method": "r²SCAN+rVV10", "program": "dft", "energy_above_hull_meV_per_atom": 51, "magnetic_order": "none"}, "run_times": {"this_property": ["r²SCAN+rVV10 single point with band energies, 5 runs (12 atoms, 24 k-points): from 9 s (bands at 46 k-points) to 41 s (bands at 320 k-points) on 16 vCPUs (Intel Xeon), summing to 2.1 min.", "r²SCAN+rVV10 single point with band energies (12 atoms, 24 k-points, bands at 1 k-point): 15 s on 4 vCPUs (Intel Xeon).", "BoltzTraP2, band interpolation and Boltzmann transport (12 atoms, 7 bands, 551 irreducible k-points): 5 s on 4 vCPUs (Intel Xeon).", "Together these used 35 vCPU-minutes."]}}